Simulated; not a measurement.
{"formula": "BaSbSe2F", "space_group": "P-1", "property": "surface energy and band edges", "of": {"face": "(0 1 1)", "termination": "Ba, with Se at 0.36 Å beneath it as cut"}, "method": {"name": "r²SCAN+rVV10 on a slab, with HSE06 for the band edges that are marked so", "program": "dft", "known_error": "In our tests on ten faces, ionisation energies were on average 0.4 eV off in HSE06 and 0.8 in r²SCAN, and up to 1.1 and 1.7 too low (MgO), and seven faces' affinities 0.3 and 0.4 eV off on average, and up to 0.9 and 1.2; the surface energy is untested."}, "notes": ["Layers, chains or molecules can stay where the learned potential left them, with forces under the limit, so the outer atoms' moves are unsure.", "The slab is bare and stoichiometric. A learned potential (PET-OMat) chose its cut and starting positions, from which r²SCAN+rVV10 relaxed it, with its middle held. A reconstruction may have been missed.", "The values leave out spin–orbit coupling.", "The remaining notes are on the crystal's structure and ground state.", "The gap in r²SCAN+rVV10 is typically 20 to 30% too narrow, by our tests."], "values": {"surface_energy_J_per_m2": 0.38, "ionisation_energy_eV": 4.96, "electron_affinity_eV": 3.54, "ionisation_energy_hse06_eV": 5.24, "electron_affinity_hse06_eV": 3.36, "gap_at_face_eV": 1.42, "tensile_surface_stress_averaged_over_directions_N_per_m": 0.1, "outer_atoms_move_out_from_slab_middle_A": {"Ba": -0.32}}, "structure": {"cell": {"a": 6.23, "b": 6.332, "c": 13.815, "alpha": 85.1, "beta": 85.35, "gamma": 89.83}, "sites": [["Ba", "2i", 0.228, 0.476, 0.1078], ["Ba", "2i", 0.272, 0.0154, 0.8935], ["Sb", "2i", 0.2351, 0.9694, 0.3745], ["Sb", "2i", 0.2696, 0.621, 0.6253], ["Se", "2i", 0.1554, 0.3748, 0.3823], ["Se", "2i", 0.2114, 0.957, 0.1945], ["Se", "2i", 0.2876, 0.5282, 0.8044], ["Se", "2i", 0.3372, 0.03, 0.6284], ["F", "2i", -0.0001, 0.7511, 0.0016], ["F", "2i", 0.5003, 0.746, 0.0018]], "relaxed_in": "r²SCAN+rVV10", "starting_structure": "a measured one from the Crystallography Open Database", "slab": {"atoms": 60, "thickness_A": 17.8, "surface_cell": {"a": 6.23, "b": 14.7, "gamma": 94.3}}}, "ground_state": {"method": "r²SCAN+rVV10", "program": "dft", "energy_above_hull_meV_per_atom": 0, "magnetic_order": "none"}, "notes_on_the_results": {"notes": ["The cut breaks 4.4 Ba–F (2.67 Å) and 4.4 Ba–Se (3.36 to 3.37 Å) bonds per nm², for the two new faces together."]}, "run_times": {"this_property": ["The learned potential PET-OMat, first guess at the structure, which DFT may not use (20 atoms): 13 s on 4 vCPUs (AMD EPYC).", "The learned potential PET-OMat, screening and relaxations of candidate slabs, 3 runs (at most 128 atoms): from 84 s (1 face) to 6.3 min (15 faces) on 16 vCPUs (AMD EPYC), summing to 10 min.", "r²SCAN+rVV10 relaxation in a fixed cell (20 atoms, 9 k-points, cell with vacuum, 6 steps): 4 s on one H100 GPU.", "r²SCAN+rVV10 single point, 2 runs (20 atoms): 18 s (32 k-points) and 41 s (16 k-points, cell with vacuum) on 4 vCPUs (AMD EPYC 9R45).", "r²SCAN+rVV10 relaxation in a fixed cell, 5 runs (cell with vacuum): from 24 s (40 atoms, 9 k-points, 2 steps) to 86 s (100 atoms, 3 k-points, 5 steps) on 16 vCPUs (AMD EPYC), summing to 4.9 min.", "r²SCAN+rVV10 single point, 9 runs: from 11 s (20 atoms, 40 k-points) to 2.4 min (100 atoms, 8 k-points, cell with vacuum) on 16 vCPUs, summing to 6.6 min.", "r²SCAN+rVV10 single point (20 atoms, 4 k-points, cell with vacuum): 16 s on 4 vCPUs (AMD EPYC).", "r²SCAN+rVV10 single point with band energies, 4 runs: from 13 s (20 atoms, 36 k-points, bands at 1 k-point) to 4.7 min (100 atoms, 8 k-points, bands at 17 k-points, cell with vacuum) on 16 vCPUs (AMD EPYC), summing to 8.0 min.", "r²SCAN+rVV10 single point with band energies (20 atoms, 16 k-points, bands at 1 k-point): 18 s on 4 vCPUs (AMD EPYC).", "HSE06 single point with band energies (20 atoms, 24 k-points, bands at 6 k-points): 45 s on 32 vCPUs (AMD EPYC).", "HSE06 single point, 3 runs (cell with vacuum): from 28 s (20 atoms, 4 k-points) to 1.8 min (60 atoms, 2 k-points) on 16 vCPUs, summing to 3.5 min.", "Together these used 9.4 vCPU-hours and 4 s of an H100.", "These runs were for 3 cuts of its faces together."]}}